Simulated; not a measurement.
{"formula": "Ca3Co4Si4", "space_group": "I-43m", "property": "Bader charges", "method": {"name": "r²SCAN, with Bader's analysis of the density", "program": "our DFT code", "known_error": "In our tests on over 100 crystals, our DFT code's and VASP's mean charges of an element differed by 0.01 e in the median, and by about 0.3 e at most, in perchlorates, where our DFT code's match a calculation with all the electrons."}, "notes": ["A Bader charge is not an oxidation state: in a salt it's usually smaller, and in an alloy it also counts how the atoms share the space.", "Our own script averages the atoms' charges, and gives any maximum of the density on a bond between two like atoms of a non-metal or metalloid to those atoms.", "Electrons between the atoms, as in an electride, count as an atom's unless the density has a maximum there.", "The remaining notes are on the crystal's structure and ground state.", "r²SCAN puts the magnetic metals Cr, Fe and Co too low in energy beside many of their compounds, so one that has been made can seem unstable, most of all where that element is among its competing phases."], "structure": {"cell": {"a": 7.085}, "sites": [["Ca", "6b", 0, 0.5, 0.5], ["Co", "8c", 0.1291, 0.1291, 0.1291], ["Si", "8c", 0.3123, 0.3123, 0.3123]], "relaxed_in": "r²SCAN", "starting_structure": "a calculated one, made by putting other elements into a structure from the Materials Project or the Crystallography Open Database and relaxing it with the learned potential PET-OMat"}, "values": {"mean_charges_e": {"Ca": 1.35, "Co": -0.69, "Si": -0.33}, "mean_basin_volumes_Å3": {"Ca": 13.0, "Co": 15.1, "Si": 19.6}}, "ground_state": {"method": "r²SCAN", "program": "our DFT code", "energy_above_hull_meV_per_atom": 8, "magnetic_order": "none"}, "run_times": {"this_property": ["Our DFT code, r²SCAN single point with Bader charges (11 atoms, 8×8×8 k-mesh): 36 s on 4 vCPUs (AMD EPYC)."]}}